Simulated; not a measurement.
{"formula": "Cu8Zn2Ga", "space_group": "C2/m", "property": "electric field gradients and quadrupole couplings", "method": {"name": "r²SCAN", "program": "dft", "known_error": "In our tests on 74 crystals, 83 quadrupole couplings of various elements lay typically 10% from the measured ones, and within 25% four times in five, though small ones can be far off."}, "notes": ["The gradients are for atoms at rest. Vzz is the tensor's principal value of largest size. A coupling is the size of eQVzz/h, for the isotope's tabulated quadrupole moment Q (Stone, IAEA, INDC(NDS)-0833, 2021). A site's number counts its element's sites in the structure's order."], "caution": "Some of these results are doubtful; see the notes after them.", "structure": {"cell": {"a": 13.018, "b": 3.673, "c": 5.777, "beta": 106.21}, "sites": [["Cu", "4i", 0.0903, 0, 0.452], ["Cu", "4i", 0.181, 0, 0.9119], ["Cu", "4i", 0.3624, 0, 0.8174], ["Cu", "4i", 0.4556, 0, 0.2764], ["Zn", "4i", 0.2764, 0, 0.3583], ["Ga", "2a", 0, 0, 0]], "relaxed_in": "r²SCAN", "starting_structure": "a guess, made by putting other elements into a known structure and scaling its cell"}, "values": {"sites": {"Cu1": {"Vzz_1e21_V_per_m2": 1.35, "asymmetry": 0.72, "Vzz_axis": "at 36° to its shortest bond (to Ga)", "isotope": "63Cu", "quadrupole_coupling_size_MHz": 7.19, "highest_NQR_line_MHz": 3.9}, "Cu2": {"Vzz_1e21_V_per_m2": 1.0, "asymmetry": 0.99, "isotope": "63Cu", "quadrupole_coupling_size_MHz": 5.31, "highest_NQR_line_MHz": 3.06}, "Cu3": {"Vzz_1e21_V_per_m2": -2.49, "asymmetry": 0.47, "Vzz_axis": "at 33° to its shortest bond (to Cu)", "isotope": "63Cu", "quadrupole_coupling_size_MHz": 13.2, "highest_NQR_line_MHz": 6.86}, "Cu4": {"Vzz_1e21_V_per_m2": -1.22, "asymmetry": 0.66, "Vzz_axis": "at 60° to its shortest bond (to Zn)", "isotope": "63Cu", "quadrupole_coupling_size_MHz": 6.47, "highest_NQR_line_MHz": 3.46}, "Zn": {"Vzz_1e21_V_per_m2": -0.7, "asymmetry": 0.26, "isotope": "67Zn", "quadrupole_coupling_size_MHz": 2.06, "highest_NQR_line_MHz": 0.61}, "Ga": {"Vzz_1e21_V_per_m2": 0.73, "asymmetry": 0.55, "isotope": "69Ga", "quadrupole_coupling_size_MHz": 3.04, "highest_NQR_line_MHz": 1.59}}}, "ground_state": {"method": "r²SCAN", "program": "dft", "energy_above_hull_meV_per_atom": 8, "magnetic_order": "none"}, "notes_on_the_results": {"notes": ["By Löwdin's projections, Cu1's d orbitals hold 9.79 electrons, and dxy + dx²−y² − (dxz + dyz)/2 − dz² is +0.01, with z along the axis of Vzz; Cu3's d orbitals hold 9.79 electrons, and dxy + dx²−y² − (dxz + dyz)/2 − dz² is −0.02, with z along the axis of Vzz; Cu4's d orbitals hold 9.78 electrons, and dxy + dx²−y² − (dxz + dyz)/2 − dz² is −0.02, with z along the axis of Vzz. These counts move charge from anions to cations, so they compare only between sites with like neighbours, and to about 0.03 electron. A positive imbalance makes Vzz more positive, but uneven p orbitals, which aren't counted, often outweigh it.", "At Zn and Ga, a coarser mesh of k-points may change the gradient by up to a quarter, or by 0.04 × 10²¹ V/m² where it is small.", "Where the asymmetry is near 1, Vzz's sign and axis say little."]}, "run_times": {"this_property": ["r²SCAN single point with electric field gradients, 2 runs (11 atoms): 28 s (768 k-points) and 29 s (1,440 k-points) on 16 vCPUs (AMD EPYC).", "r²SCAN single point (11 atoms, 768 k-points): 32 s on 16 vCPUs (AMD EPYC).", "Together these used 24 vCPU-minutes."]}}